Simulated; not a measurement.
{"formula": "HfRh", "space_group": "Pm-3m", "property": "electron–phonon coupling and superconductivity", "method": {"name": "An attempt at harmonic phonons and their coupling to the electrons by linear response in PBEsol, with spin–orbit coupling", "program": "dft", "known_error": "In our tests on 11 heavy superconductors it gave 0.4 to 3.4 times the measured transition temperatures, and typically 0.8 times."}, "notes": ["The second relaxation has no spin–orbit coupling.", "It's in PBEsol since we don't run r²SCAN's linear response with spin–orbit coupling.", "The remaining notes are on the crystal's structure and ground state.", "A real form can lie above another if it is made at high pressure or temperature. DFT can also misrank two forms, as r²SCAN puts rutile above anatase, and hcp Co above bcc."], "structure": {"cell": {"a": 3.254}, "sites": [["Hf", "1a", 0, 0, 0], ["Rh", "1b", 0.5, 0.5, 0.5]], "relaxed_in": "r²SCAN", "starting_structure": "a measured one from the Crystallography Open Database"}, "values": {"electron_phonon_coupling_lambda": null, "superconducting_temperature_K": null}, "ground_state": {"method": "r²SCAN", "program": "dft", "energy_above_hull_meV_per_atom": 71, "magnetic_order": "none"}, "notes_on_the_results": {"notes": ["No value is given. In PBEsol it has an imaginary harmonic phonon, of 1.9i meV at q = (0.12, 0.12, 0) in the reciprocal axes of the cell that is given, which is small enough to be an error of the meshes or the functional. In that phonon, Rh has 58% of the atoms' mean square displacement and Hf 42%. Of the mean square motion between Rh and its nearest neighbours (Hf), 3% is along the bonds and the rest across them. There were 5 runs, in which the phonons' mesh, the k-points and the Fermi surface's mesh stood for supercells of the following widths. At 14, 41 and 119 Å, some phonons came out imaginary between the calculated wavevectors. At 16, 48 and 136 Å, the same happened. At 18, 55 and 137 Å, the same happened. At 22, 45 and 134 Å, a calculated phonon was imaginary, at 1.9i meV. At 22, 67 and 134 Å, the same happened. For the linear response, the crystal was first relaxed again in PBEsol, where its volume is 2.0% smaller.", "The remaining notes are on the crystal's structure and ground state.", "The crystal lies 71 meV per atom above another structure of this formula, one built by analogy with a form of ZrRh, in space group Cmcm."]}, "run_times": {"this_property": ["PBEsol single point (2 atoms, 256 k-points): 3 s on 4 vCPUs (AMD EPYC).", "PBEsol relaxation, 2 runs (2 atoms): 7 s (6,912 k-points, 4 steps) and 9 s (2,916 k-points, 5 steps) on 4 vCPUs (AMD EPYC).", "PBEsol+SOC DFPT electron–phonon coupling with its ground state, Boltzmann resistivity and Eliashberg equations, completed despite an imaginary phonon, 5 runs (2 atoms): from 5.8 min (15×15×15 k-mesh, 5×5×5 q-mesh, 42×42×42 fine k- and q-mesh) to 18 min (6,912 k-points, 256-point q-mesh, 55,296-point fine k- and q-mesh) on 60 vCPUs, summing to 59 min.", "Together these used 59 vCPU-hours."]}}